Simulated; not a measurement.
{"fragment": "Mo(cyclo[CCHCHCHCH])Cp", "formula": "MoC10H9", "abbreviations": {"Cp": "cyclopentadienyl, C5H5"}, "face": "tetragonal MoSi₂(110)", "about": "Part of a network of reactions for the thermal atomic layer deposition of MoSi2 on itself. The slab was cut from the crystal at rev-vdW-DF2's lattice (a = 3.215, c = 7.867 Å), and is 6.8 Å thick, with its lowest 50% of atoms held and Mo and Si outermost. In rev-vdW-DF2 its surface energy is 8% above that of the lowest face that was tried, (112), at chemical potentials midway between those of the film's equilibria with its two neighbouring solids. In rev-vdW-DF2's tests of this slab with Cl, CO and an adatom, a finer k-mesh than the energies' moved an energy of adsorption by up to 0.005 eV (0.2%), a wider cell (where the site was the same) by 0.007 eV (0.3%), and more held layers by 0.04 eV (2.1%), where the percentages are of those energies' mean size. The film is taken to be this form of the crystal, though it may grow in another, or be amorphous.", "method": "Plane-wave PAW DFT. rev-vdW-DF2 made the structures and vibrations, from starts that learned potentials proposed, and r²SCAN+rVV10, optB88-vdW and RPBE are single points on those structures. optB88-vdW is close kin to rev-vdW-DF2, so their agreement shows little, and RPBE has no dispersion, so it binds large fragments too weakly. A star marks what is adsorbed. Each fragment is alone in its cell on a clean face, where a film that grows is crowded and rough. Energies are electronic, with no zero-point energy unless they say so. The slab is Mo36Si72, with its lowest 54 atoms held, in a cell of 1.61 nm² by 25 Å, with a dipole correction. Its k-mesh is 2×2 shifted for structures and 3×3 shifted for energies, which are extrapolated from a Gaussian smearing of 0.2 eV. Each energy had a search for lower electronic states. rev-vdW-DF2's also tested for a magnet, and the other methods have spin only where it found one. Free molecules and solids were relaxed in rev-vdW-DF2 too, in cells and meshes of their own, and each method has one cutoff for them and the slab. Atoms count as bonded within 1.22 times the sum of their covalent radii plus 0.1 Å, and hollows of different stacking aren't told apart. Wavenumbers are with the slab held still, so by the reduced mass the stretch of a bond to one of its atoms is too low, by up to about half where that atom is much the lighter.", "search": "The learned potential PET-MAD relaxed 112 starts, which were made by docking it at random sites. It then tried 96 changes to the lowest. Another learned potential relaxed 144 more starts. DFT relaxed 4 of the proposed structures.", "known_errors": ["Against 9 binding energies of H, O and small molecules on Ru, Rh and Ir, derived from measurements, the mean absolute error was 0.33 eV (29% of the mean size) in rev-vdW-DF2, 0.49 (43%) in r²SCAN+rVV10, 0.33 (29%) in optB88-vdW and 0.29 (25%) in RPBE. In rev-vdW-DF2, all of them were too strong. RPBE's error is mostly that of NH₃ and two alkanes, which it binds too weakly or not at all. In rev-vdW-DF2, 7 differences between them of over 0.2 eV (0.61 on average) were 25% off, and 100% had the right sign. So rev-vdW-DF2 missed our pass mark (0.2 eV and 25%, with differences under 50% off and 85% right in sign). Trends between faces are barely tested. No measured case had a halogen, a precursor or a large ligand, or was on Mo or a compound.", "In all 26 whole reactions that were checked against tabulated enthalpies (of metal halides, carbonyls and RuO₄), all four methods put the way from the gaseous precursor to the film too far uphill, by a mean 1.6 to 1.9 eV a molecule (47% to 57% of the mean size). Their spread doesn't show this error, and how it's shared among the steps is unknown.", "A random 75 early fragments were searched again, about three times as hard and from another seed. In rev-vdW-DF2 that found a state over 0.1 eV lower (3% of a mean formation energy) in 6 of them, by at most 0.8 eV. The larger ones among them had had about 50 to 65 starts on PET-MAD, where later ones have 112."], "first_starts_that_became_something_else_on_PET-MAD": {"Mo([CH]1[CH][CH][C]([CH]2[CH][CH][CH][CH]2)[CH]1)*": 8, "Mo(cyclo[CCHCHCHCH])2* + H*": 2}, "formation_energy_eV": {"reaction": "Mo(solid) + 10 CH4(g) → Mo(cyclo[CCHCHCHCH])(Cp)* + 15.5 H2(g)", "rev-vdW-DF2": 9.76, "r²SCAN+rVV10": 11.19, "optB88-vdW": 9.82, "RPBE": 12.83, "range": "3.07 eV, 28% of their mean size (1.43 eV without RPBE)", "signs": "agree"}, "in_rev-vdW-DF2": {"bonded": "Mo to 2 Mo and 2 Si; C to 1 Mo and 1 Si; C to 1 Mo (×4)", "bonds_to_the_slab_Å": {"Mo1–Si(s)": [2.42, 2.47], "Mo1–Mo(s)": [2.61, 3.41], "C12–Si(s)": [2.35], "C12–Mo(s)": [2.36], "C13–Mo(s)": [2.33], "C15–Mo(s)": [2.34], "C17–Mo(s)": [2.37], "C19–Mo(s)": [2.36]}, "own_bonds_Å": {"Mo1–C2": 2.39, "Mo1–C4": 2.39, "C2–C4": 1.42, "Mo1–C6": 2.34, "C4–C6": 1.43, "Mo1–C8": 2.33, "C6–C8": 1.43, "Mo1–C10": 2.33, "C2–C10": 1.43, "C8–C10": 1.43, "Mo1–C12": 2.2, "C12–C13": 1.45, "C13–C15": 1.43, "C15–C17": 1.42, "C12–C19": 1.45, "C17–C19": 1.43}, "bader_charge_e": -0.48, "bader_charges_e": {"Mo1": 0.68, "C2": -0.11, "C4": -0.12, "C6": -0.14, "C8": -0.14, "C10": -0.14, "C12": -0.42, "C13": -0.18, "C15": -0.14, "C17": -0.13, "C19": -0.16}, "work_function_eV": {"clean": 4.45, "with_it": 3.92}, "d_band_centre_of_the_bonded_atoms_when_clean_eV": -0.11, "largest_move_of_a_slab_atom_Å": 0.41, "wavenumbers_cm-1": "46 53 84 123 133 150 171 230 254 280 320 337 340 348 372 571 579 583 597 773 774 800 807 812 816 821 821 850 862 877 893 905 984 986 995 1008 1038 1040 1046 1087 1102 1138 1241 1260 1318 1335 1352 1361 1381 1401 1415 3071 3077 3113 3115 3129 3132 3139 3153 3156", "poses_and_their_eV_above_it_on_the_structures_mesh": [["Mo to 2 Mo and 2 Si; C to 1 Mo and 1 Si; C to 1 Mo (×4)", 0.0], ["Mo to 2 Mo and 2 Si; C to 1 Mo (×2); H to 1 Mo; C to 1 Si", 0.02], ["Mo to 2 Mo and 2 Si; C to 1 Mo (×2); H to 1 Mo", 0.17], ["Mo to 2 Mo and 2 Si; C to 1 Mo (×2); H to 1 Mo", 0.25]], "structure_Å": "Mo1 0.00 0.00 1.90; C2 -0.30 -0.06 4.26; H3 -0.77 -0.93 4.73; C4 -0.97 1.09 3.79; H5 -2.04 1.29 3.85; C6 0.01 1.95 3.20; H7 -0.18 2.94 2.79; C8 1.29 1.33 3.32; H9 2.25 1.76 3.03; C10 1.09 0.07 3.96; H11 1.86 -0.66 4.19; C12 -0.40 -2.16 2.03; C13 0.66 -3.13 2.19; H14 1.72 -2.90 2.27; C15 0.11 -4.43 2.44; H16 0.68 -5.34 2.65; C17 -1.30 -4.30 2.46; H18 -2.01 -5.09 2.70; C19 -1.61 -2.93 2.23; H20 -2.61 -2.51 2.30; Si(s) -0.60 1.65 0.16; Si(s) -0.60 -1.21 -0.11; Mo(s) -2.77 0.13 -0.08; Mo(s) 1.74 0.17 -0.04; Mo(s) -0.53 -3.75 0.29"}, "notes_on_the_results": {"doubts": ["It has a ring that lies on the slab, and holds its Mo by only one carbon, so it's well on the way to splitting."]}, "run_times": ["a search for a fragment's poses with the learned potential PET-MAD (128 atoms): 1,182 s on 16 vCPUs (AMD EPYC).", "relaxations with a learned potential, and not DFT (128 atoms): 28 s on one shared H100.", "rev-vdW-DF2 relaxation of a slab, 5 runs (108 to 128 atoms): 53 to 1,171 s each on 16 vCPUs (AMD EPYC, Intel Xeon).", "rev-vdW-DF2 single point on a slab, with a search for lower electronic states, 4 runs (108 to 128 atoms): 39 to 999 s each on 16 vCPUs (AMD EPYC, Intel Xeon).", "r²SCAN+rVV10 single point on a slab, with a search for lower electronic states, 2 runs (108 to 128 atoms): 282 to 594 s each on 16 vCPUs (AMD EPYC, Intel Xeon).", "optB88-vdW single point on a slab, with a search for lower electronic states, 2 runs (108 to 128 atoms): 76 to 170 s each on 16 vCPUs (AMD EPYC, Intel Xeon).", "RPBE single point on a slab, with a search for lower electronic states, 2 runs (108 to 128 atoms): 95 to 116 s each on 16 vCPUs (Intel Xeon).", "rev-vdW-DF2 force constants of an adsorbate by finite differences in the DFT code, 4 runs (128 atoms): 666 to 1,778 s each on 16 vCPUs (AMD EPYC, Intel Xeon)."]}